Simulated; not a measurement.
{"formula": "NiCu4Au3", "space_group": "I4/mmm", "property": "electric field gradients and quadrupole couplings", "method": {"name": "r²SCAN", "program": "dft", "known_error": "These runs use's own PAW data, which differ from the ground state's."}, "notes": ["The gradients are for atoms at rest. Vzz is the tensor's principal value of largest size. A coupling is the size of eQVzz/h, for the isotope's tabulated quadrupole moment Q (Stone, IAEA, INDC(NDS)-0833, 2021). A site's number counts its element's sites in the structure's order.", "Spin–orbit coupling is left out, which can move the gradients at and beside Au. In our tests it moved some heavy elements' by next to nothing, and Bi's in Bi₂Se₃ by over half."], "caution": "Some of these results are doubtful; see the notes after them.", "values": {"sites": {"Ni": {"Vzz_1e21_V_per_m2": null}, "Cu": {"Vzz_1e21_V_per_m2": -0.83, "asymmetry": 0.56, "isotope": "63Cu", "quadrupole_coupling_size_MHz": 4.41, "highest_NQR_line_MHz": 2.31}, "Au1": {"Vzz_1e21_V_per_m2": 8.42, "asymmetry": 0.0, "Vzz_axis": "along c", "isotope": "197Au", "quadrupole_coupling_size_MHz": 111, "highest_NQR_line_MHz": 55.7}, "Au2": {"Vzz_1e21_V_per_m2": 8.73, "asymmetry": 0.0, "Vzz_axis": "along c", "isotope": "197Au", "quadrupole_coupling_size_MHz": 116, "highest_NQR_line_MHz": 57.8}}}, "structure": {"cell": {"a": 3.888, "c": 14.442}, "sites": [["Ni", "2a", 0, 0, 0], ["Cu", "8g", 0, 0.5, 0.1188], ["Au", "2b", 0, 0, 0.5], ["Au", "4e", 0, 0, 0.2484]], "relaxed_in": "r²SCAN", "starting_structure": "a calculated one from the Alexandria database"}, "ground_state": {"method": "r²SCAN", "program": "dft", "energy_above_hull_meV_per_atom": 39, "magnetic_order": "none"}, "notes_on_the_results": {"notes": ["In 10²¹ V/m², Vzz comes out as +0.41 (asymmetry 0.00) at Ni. That isn't given as a value, since it changes much with the k-points.", "By Löwdin's projections in the DFT code, Au1's d orbitals hold 9.72 electrons, and dxy + dx²−y² − (dxz + dyz)/2 − dz² is −0.01, with z along the axis of Vzz; Au2's d orbitals hold 9.74 electrons, and dxy + dx²−y² − (dxz + dyz)/2 − dz² is −0.02, with z along the axis of Vzz. These counts move charge from anions to cations, so they compare only between sites with like neighbours, and to about 0.03 electron. A positive imbalance makes Vzz more positive, but uneven p orbitals, which aren't counted, often outweigh it.", "The gradient at Au1 and Au2 is less sure than the known error says. Those of linear gold(I) were 11 to 38% too small, and those of square-planar gold(III) up to 1.9 mm/s off, most of all where the measured one is near zero.", "At Cu, a coarser mesh of k-points may change the gradient by up to a quarter, or by 0.04 × 10²¹ V/m² where it is small."]}, "run_times": {"this_property": ["r²SCAN single point with electric field gradients (8 atoms, 3,888 k-points): 60 s on 4 vCPUs (Intel Xeon).", "r²SCAN single point with electric field gradients on a coarser k-mesh as a check (8 atoms, 1,728 k-points): 27 s on 4 vCPUs (Intel Xeon).", "r²SCAN single point (8 atoms, 800 k-points): 28 s on 4 vCPUs (AMD EPYC).", "Together these used 7.7 vCPU-minutes."]}}